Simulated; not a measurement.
{"formula": "BaC2", "space_group": "I4/mmm", "property": "relaxed structure and ground state", "method": {"name": "r²SCAN+D3", "program": "dft", "in_general": "The crystal is relaxed with density functional theory in a plane-wave PAW code, using r²SCAN+D3, with spin. That is r²SCAN, a meta-GGA functional, with the D3(BJ) correction for dispersion forces. DFT starts from a learned potential's guess (PET-MAD or PET-OMat) where that lies near the starting structure, and from the starting structure too where the guess goes far. A few collinear magnetic orders are tried wherever a moment survives, and the relaxation keeps the starting symmetry unless such an order lowers it. All this is at 0 K, for perfectly ordered crystals, without zero-point energy, spin–orbit coupling or a Hubbard U. D3 adds an attraction between pairs of atoms, whose strength goes by their elements and their numbers of neighbours. It is used with Becke–Johnson damping and without its three-body term. D4 has one, but its pair terms differ too, since they depend on charges and have other fitted numbers. In the binding between layers, chains or molecules, that difference outweighed the triples in about half of 38 crystals that we compared. For some elements the pairs' strength can change abruptly with the number of neighbours, which put steps of up to 75 meV per atom in the energies of their measured crystals as we scaled the cells. Such steps turned up with Cr, Mn, Fe, Co, Ni, Ge, Mo, Tc, Ru, Pd, In, Sn, W, Re, Tl and Pb, though seldom with some of them."}, "values": {"volume_Å3_per_atom": 22.85, "density_g_per_cm3": 3.91, "formation_energy_eV_per_atom": -0.08, "band_gap_eV": 1.9, "least_direct_gap_eV": 2.6, "magnetic_order": "none"}, "structure": {"cell": {"a": 4.356, "c": 7.225}, "sites": [["Ba", "2a", 0, 0, 0], ["C", "4e", 0, 0, 0.4132]], "relaxed_in": "r²SCAN+D3", "starting_structure": "a calculated one from the Materials Project", "before_relaxation": {"space_group": "I4/mmm", "cell": {"a": 4.407, "c": 7.269}, "sites": [["Ba", "2a", 0, 0, 0], ["C", "4e", 0, 0, 0.413]]}}, "notes_on_the_results": {"notes": ["Relaxed BaC₂: space group I4/mmm, 3 atoms in the primitive cell, 22.85 Å³ per atom, 3.91 g/cm³", "Neighbours: Ba has 10 C (2 at 2.99 and 8 at 3.14 Å). C has 1 C at 1.25 Å and 5 Ba (1 at 2.99 and 4 at 3.14 Å).", "Formation energy: −0.080 eV per atom, from bcc Ba (space group Im-3m) and graphite (space group P6_3/mmc).", "Magnetism: no moments survive from a start with parallel spins.", "Band gap (r²SCAN+D3): 1.90 eV, indirect, from a point near k = (0.3, 0.03, 0.58) to the zone-boundary point k = (0.5, 0.5, 0). The least direct gap is 2.60 eV, at a point near k = (0.5, 0.5, 0.08). Here k is in the reciprocal axes of the conventional cell."]}, "run_times": {"this_calculation": ["r²SCAN+D3 single point, 2 runs (3 atoms): 5 s (600 k-points) and 7 s (128 k-points, spin-polarised) on 4 vCPUs (Intel Xeon).", "r²SCAN+D3 relaxation (3 atoms, 128 k-points, 5 steps): 6 s on 4 vCPUs (Intel Xeon).", "r²SCAN+D3 single point with band energies, 3 runs (3 atoms, 128 k-points): from 4 s (bands at 7 k-points) to 8 s (bands at 90 k-points) on 4 vCPUs (Intel Xeon), summing to 18 s.", "s-dftd3, D3 dispersion energies at several volumes (3 atoms): 1 s on 4 vCPUs (AMD EPYC).", "Together these used 2.5 vCPU-minutes."]}}